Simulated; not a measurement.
{"formula": "Mg6GeO8", "space_group": "Fm-3m", "property": "point defect", "of": {"defect": "Al on Mg's site"}, "method": {"name": "HSE06 supercell at one k-point, with the atoms held where r²SCAN left them after a search in PBEsol, and corrected for its size", "program": "VASP 6.6.1, with our DFT code for the band gap and the permittivities, and pydefect 0.10.1 for the correction", "known_error": "Twenty donors' levels were 0.13 eV from measured ones on average, but the eight deeper than 0.1 eV were 0.3 off and the worst 1.2."}, "notes": ["Charges from +1 to −1 were calculated, in a supercell of 90 atoms whose images lie 10.3 Å apart. There, at one mean-value k-point, away from Γ, VASP relaxed eight defect structures with PBEsol, and then, with r²SCAN, the best at each charge that the defect held. A relaxation stops, often at its first step in the second functional, once it is predicted to gain under 4 meV more in the first or 8 meV in the second, and that gain is counted. One that runs out of steps may have up to 50 meV left. The size correction (after Kumagai and Oba) uses a static permittivity of 8.7.", "Only the nearest neighbours are listed, so longer bonds may be left out.", "The remaining notes are on the crystal's structure and ground state.", "The gap in r²SCAN is typically 20 to 30% too narrow, by our tests."], "caution": "Some of these results are doubtful; see the notes after them.", "structure": {"cell": {"a": 8.386}, "sites": [["Mg", "24d", 0, 0.25, 0.25], ["Ge", "4a", 0, 0, 0], ["O", "8c", 0.25, 0.25, 0.25], ["O", "24e", 0.2274, 0, 0]], "relaxed_in": "r²SCAN", "starting_structure": "a calculated one from the Alexandria database"}, "values": {"host_band_gap_eV": 6.18, "stable_charges": null, "transition_levels": [{"charges": "+1/-1", "above_valence_band_eV": null, "below_conduction_band_eV": null}]}, "ground_state": {"method": "r²SCAN", "program": "our DFT code", "energy_above_hull_meV_per_atom": 11, "magnetic_order": "none"}, "notes_on_the_results": {"notes": ["VASP then ran HSE06 on three of the defect's structures and on the perfect cell, with the atoms held. Those are the states that were stable in r²SCAN or might become so, and the hybrid hasn't tested any other charge. The valence-band top is the perfect cell's highest level, moved by r²SCAN's step from its k-point to the true top, and the gap of 6.2 eV is HSE06's by our DFT code.", "As the Fermi level rises through the gap, the defect's charge seems to go from +1 to −1. (+1/−1) isn't settled: at a charge of 0, the study in r²SCAN, with self-interaction taken out, traps its electron, and the hybrid binds it less than that study does, and by under 0.6 eV if at all, on a structure from that study. Whatever that state's energy, the charges +1 and −1 cross 6.08 eV above the valence-band top and 0.10 eV below the conduction-band bottom, so the donor level is at least that deep. The charge of −1 may not be stable at all, since the state at a charge of 0 may lie lower.", "Counting from the valence-band top, the study from r²SCAN's energies, in the same gap, has (+1/0) at 5.43 eV. That study's energy at a charge of 0 isn't plain r²SCAN's, whose self-interaction tends to spread a carrier. The trapped electron's energy is taken from its orbital, as calculated in the same structure without that carrier. Not all of that study's levels are settled.", "At a charge of +1, it has 6 O at 1.98 Å, where Mg had 6 O at 2.10 Å. At a charge of −1, it has 6 O at 1.90 to 2.03 Å, where Mg had 6 O at 2.10 Å.", "With self-interaction taken out, the study in r²SCAN traps an electron 0.76 eV from the conduction-band bottom, at a charge of 0. Methods can differ by half an eV or more on such a carrier, even on one structure.", "These further numbers aren't settled. A state at a charge of 0 isn't counted, since a carrier is bound less than in r²SCAN with its self-interaction taken out. If it is counted, then by HSE06's own states, at +1, 0 and −1, (+1/0) lies 0.18 eV inside the conduction band.", "No starting structure put a second electron into the first one's distortion, so a state with two may lie lower than any here, which would deepen its level or add one.", "HSE06 often makes so wide a gap too narrow, by a few tenths of an eV or, in the widest, by over 2 eV, so levels may lie further from one edge or both than is given, and one just inside the true gap may be missed."]}, "run_times": {"this_property": ["Our DFT code, r²SCAN single point (15 atoms, 4×4×4 k-mesh): 4 s on 4 vCPUs (AMD EPYC).", "Our DFT code, HSE06 single point with band energies (15 atoms, 4×4×4 k-mesh, bands at 1 k-point): 19 s on 16 vCPUs (AMD EPYC).", "Our DFT code, r²SCAN single point with band energies (15 atoms, 5×5×5 k-mesh, bands at 4 k-points): 4 s on 4 vCPUs (AMD EPYC).", "Our DFT code, r²SCAN DFPT Γ-point phonons, permittivity and Born charges with their ground state (15 atoms, 4×4×4 k-mesh, further k-points of its own for the field's response): 16 s on 16 vCPUs (AMD EPYC).", "pydefect, finite-size charge corrections, 13 runs: 2 to 3 s each on 4 vCPUs, summing to 32 s.", "Its runs, timed or not, include those on the perfect crystal, and the semilocal search for the defect's structures."]}}